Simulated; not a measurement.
{"formula": "YIr2", "space_group": "Fd-3m", "property": "surface energy and work function", "of": {"face": "(1 0 0)", "termination": "half a plane of Y, with 2 Ir at 0.94 Å beneath it as cut"}, "method": {"name": "r²SCAN on a slab", "program": "dft", "known_error": "In our r²SCAN tests, work functions were 0.2 eV too low on average and up to 0.7 (37 faces of 16 crystals), and five elements' mean surface energies within 21% of measurement; compounds' are untested."}, "notes": ["The surface stress is rough: in our test on one face of a metal, it went from 0.8 to 1.9 N/m with the mesh and the thickness.", "The cut leaves half of one plane on each side, and a face that ends in a whole plane can have very different values.", "The cut breaks 35.2 Y–Ir (3.13 Å), 14.1 Ir–Ir (2.67 Å) and 7.0 Y–Y (3.26 Å) bonds per nm², for the two new faces together.", "The slab is bare and stoichiometric. A learned potential (PET-OMat) chose its cut and starting positions, from which r²SCAN relaxed it. A reconstruction may have been missed, and no other thickness was tried.", "The values leave out spin–orbit coupling."], "caution": "The crystal's structure or ground state is in some doubt; see the notes after the results.", "values": {"surface_energy_J_per_m2": 2.11, "work_function_eV": 3.8, "tensile_surface_stress_averaged_over_directions_N_per_m": 1.9, "outer_atoms_move_out_from_slab_middle_A": {"Y": -0.2}}, "structure": {"origin_choice": 2, "cell": {"a": 7.539}, "sites": [["Y", "8a", 0.125, 0.125, 0.125], ["Ir", "16d", 0.5, 0.5, 0.5]], "relaxed_in": "r²SCAN", "starting_structure": "a measured one from the Crystallography Open Database", "slab": {"atoms": 48, "thickness_A": 15.1, "surface_cell": {"a": 7.54, "b": 7.54, "gamma": 90.0}}}, "ground_state": {"method": "r²SCAN", "program": "dft", "energy_above_hull_meV_per_atom": 0, "magnetic_order": "none"}, "notes_on_the_results": {"notes": ["Another cut of this face gives 2.21 J/m², as the mean of its two sides.", "Another cut of this face gives 2.16 J/m².", "The remaining notes are on the crystal's structure and ground state.", "Spin–orbit coupling takes the ground state's density of states at the Fermi level from 0.52 to 0.73 per eV per atom. So large a change may come from a sharp peak, and is then unreliable."]}, "run_times": {"this_property": ["The learned potential PET-OMat, first guess at the structure, which DFT may not use (6 atoms): 11 s on 4 vCPUs (Intel Xeon).", "The learned potential PET-OMat, screening and relaxations of candidate slabs, 4 runs (at most 112 atoms): from 33 s (1 face) to 2.3 min (7 faces) on 16 vCPUs, summing to 4.0 min.", "r²SCAN relaxation in a fixed cell, 4 runs (cell with vacuum): from 32 s (24 atoms, 49 k-points, 6 steps) to 92 s (48 atoms, 28 k-points, 5 steps) on 16 vCPUs, summing to 3.5 min.", "r²SCAN relaxation in a fixed cell, 2 runs (cell with vacuum, 6 steps): 2.4 min (30 atoms, 35 k-points) and 2.8 min (24 atoms, 49 k-points) on 4 vCPUs (Intel Xeon 6975P-C).", "r²SCAN relaxation in a fixed cell (48 atoms, 25 k-points, cell with vacuum, 6 steps): 5 s on one H100 GPU.", "r²SCAN single point, 3 runs (cell with vacuum): from 29 s (24 atoms, 121 k-points) to 2.1 min (48 atoms, 66 k-points) on 16 vCPUs (Intel Xeon), summing to 4.1 min.", "r²SCAN single point, 10 runs: from 39 s (6 atoms, 1,815 k-points) to 8.2 min (48 atoms, 66 k-points, cell with vacuum) on 4 vCPUs, summing to 34 min.", "Together these used 5.7 vCPU-hours and 5 s of an H100.", "These runs were for 7 cuts of its faces together."]}}